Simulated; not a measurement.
{"capacitor": "A film of polar (Pca2₁) Hf₀.₅Zr₀.₅O₂ (001), 8 cation planes thick, at the polar bulk's lattice, between SrO-ended SrVO₃(001) electrodes", "model": "It's a periodic stack at 0 K, which starts as one domain with abrupt, coherent interfaces, though the search may move their outermost anions. One slab of the electrode joins the film's top to the next image's bottom, which shorts the capacitor. The cell's area is 26.4 Å², each plane has 2 of the film's cations, and the electrodes are strained onto it. The alloy is one ordered arrangement, with the same composition in every layer, so its gap can differ from a random alloy's. Unless a change is named, the film starts stoichiometric, with each face ending in half of a plane of O, one for each outermost cation. Polarisation is counted from the cubic fluorite's, with every O kept between its two planes of cations.", "method": "Plane-wave PAW DFT in VASP 6.6.1 at 520 eV, with 6 irreducible k-points, Gaussian smearing of 0.15 eV and no spin. For each face the learned potential PET-MAD proposed structures, from a basin-hopping search of the registry and the outermost atoms' places, at one orientation of the electrode. The whole stack's atoms and its third cell vector were then relaxed in r²SCAN+rVV10, with PET-MAD proposing the steps. Every other method is a single point on that structure. A barrier is the distance from the Fermi level to the film's band edge, extrapolated to its outermost cations along the straight line of the electrostatic potential at its middle's atoms, whose slope is the field. In a polar (001) fluorite that line is fitted with a tail from each face, which falls to 31% a plane, so its field is the one that the middle would have without the faces' distortions. r²SCAN+rVV10's edges are those of a crystal that repeats the film's middle, on a Γ-centred mesh and without spin–orbit coupling. Each other method's edges are those, moved by its difference from r²SCAN+rVV10 in the bulk. r²SCAN+rVV10, PBEsol, LDA and RPBE, whose gaps are too small, are each self-consistent in the whole stack. The values with HSE06's edges keep r²SCAN+rVV10's potential and Fermi level in the stack. The polarisation is the Berry phase of the crystal that repeats the middle, and the displacement field adds the electrons' response to the film's field, by PBEsol's optical permittivity. A layer's offset is null where it lacks a fifth or more of the bulk's anions. A contact is a pair within 1.2 times the sum of its covalent radii, and isn't a bond where anions lie between two metals.", "known_errors": "These ideal interfaces miss our marks against measured ones, which are rough, oxidised and full of defects. Our 52 barriers with HSE06's edges are a mean of 0.6 eV (28%) off, counting three that we couldn't calculate as wholly wrong, and their changes between electrodes 0.47 eV (94%), with 71% of signs right. In GaN the Fermi level always came out too near the valence band, by up to 1.2 eV. In our own tests, HSE06 in the whole stack differed from its edges alone by a mean of 0.15 eV, and by up to 0.7 (25%). An electrode twice as thick moved two stacks' barriers by up to 0.07 eV (3%), and Quantum ESPRESSO matched VASP's PBEsol barriers to a mean of 0.01 eV (under 1%). The barriers' changes on switching also miss our mark. Eight are a mean of 0.7 eV (130%) from measured ones, which is worse than guessing no change. SrRuO₃'s screening length on BaTiO₃ is 2.1 and 3.4 times two measured ones. An electrode twice as thick moved two stacks' changes by 0.05 eV (14 and 10%). Faces of nearly the same energy can have very different barriers, and the search can miss a lower one. Between HfO₂, Hf₀.₅Zr₀.₅O₂ and ZrO₂ on one electrode, beyond the usual shift between those films, 30% of the barriers differed by over 0.25 eV (14% of their mean), and the worst by 2.5 eV, which can reverse the change on switching. So such a difference may come from the face that was found, and not from the film or electrode.", "numerical_checks": "The relaxation took 5 DFT points, and left a largest force of 0.026 eV/Å. With the faces' tails fitted, r²SCAN+rVV10's voltage across the film, as the top's barrier less the bottom's, is 0.73 V, where a plain line gives 0.35. A single point with spin ended with moments of up to 1.21 µB, on V, and an energy 0.737 eV a cell lower. A finer k-mesh moves PBEsol's barriers by up to 0.025 eV (0.6% of its gap), and the voltage across the film from 0.730 to 0.753 V (by 3%). Spin moves r²SCAN+rVV10's barriers by up to 0.295 eV (6.4% of its gap), and the voltage across the film from 0.732 to 0.761 V (by 4%).", "doubts": ["The electrode is strained by up to 6.8%."], "the_film's_bulk": {"lattice": "stress-free", "atoms_in_its_cell": 12, "that_cell's_r²SCAN+rVV10_edges_A": [5.245, 5.035, 5.057], "angles_deg": [90.0, 90.0, 90.0], "gaps_eV": {"r²SCAN+rVV10": 4.59, "PBEsol": 4.03, "LDA": 3.97, "RPBE": 4.14, "TASK": 5.33, "HSE06": 5.75}, "the_polar_phase's_r²SCAN+rVV10_polarisation_across_the_film_uC_per_cm2": 54.7, "its_PBEsol_optical_permittivity": 5.22}, "the_electrodes": {"crystal": "cubic perovskite SrVO₃", "face": "SrO-ended SrVO₃(001)", "r²SCAN+rVV10_bulk_a_b_c_A": [3.82, 3.82, 3.82], "principal_strains_to_fit_the_film_percent": [-2.9, -6.8], "atomic_planes": 7, "atoms_in_its_first_plane": {"O": 2, "Sr": 2}}, "on_switching": {"about": "The downward state is the upward one inverted. Each polarity has its own lowest interfaces, so these include any change in their bonding or registry, which a real electrode may not follow. The effective screening length is ε₀ times the barrier's change over the displacement field's, and is negative where that bonding outweighs the imperfect screening.", "either_electrode": {"electron_barrier_with_the_polarisation_pointing_away_less_towards_it_eV": {"r²SCAN+rVV10": -0.73, "PBEsol": -0.73, "LDA": -0.72, "RPBE": -0.75, "the_methods_agree_in_sign": "yes", "PBEsol_on_a_finer_k-mesh": -0.75, "r²SCAN+rVV10_with_spin": -0.76}, "r²SCAN+rVV10_effective_screening_length_A": -0.051}}, "polarised_upwards": {"outcome": "It stays polar, with 113% of the bulk's polarisation across its middle.", "between_the_outermost_cation_planes_A": 17.43, "barriers_at_the_bottom_and_top_eV": {"HSE06's edges on r²SCAN+rVV10's line-up": {"for_electrons": [1.96, 2.69], "for_holes": [3.81, 3.08]}, "r²SCAN+rVV10": {"for_electrons": [1.54, 2.27], "for_holes": [3.08, 2.34]}, "PBEsol": {"for_electrons": [1.31, 2.04], "for_holes": [2.74, 2.01]}, "LDA": {"for_electrons": [1.3, 2.02], "for_holes": [2.7, 1.98]}, "RPBE": {"for_electrons": [1.36, 2.11], "for_holes": [2.8, 2.05]}, "PBEsol_on_a_finer_k-mesh": {"for_electrons": [1.31, 2.06], "for_holes": [2.73, 1.98]}, "r²SCAN+rVV10_with_spin": {"for_electrons": [1.8, 2.56], "for_holes": [2.81, 2.05]}}, "upward_field_in_the_film_MV_per_cm": {"r²SCAN+rVV10": 4.2, "PBEsol": 4.2, "LDA": 4.1, "RPBE": 4.3}, "r²SCAN+rVV10_in_the_middle": {"upward_polarisation_of_its_structure_at_no_field_uC_per_cm2": 61.8, "upward_displacement_field_uC_per_cm2": 63.7, "strain_across_the_film_percent": -0.5}, "r²SCAN+rVV10_cation_planes_from_the_bottom": {"height_A": [0.0, 2.51, 5.04, 7.56, 10.09, 12.59, 15.08, 17.43], "cations'_offset_above_their_layer's_anions_A": [null, 0.33, 0.33, 0.33, 0.33, 0.34, 0.37, null], "that_offset_in_the_bulk_A": [0.29, 0.29, 0.29, 0.29, 0.29, 0.29, 0.29, 0.29], "states_at_the_Fermi_level_per_eV_and_cation": [0.0019, 6.5e-05, 3.6e-06, 5.3e-07, 3.2e-06, 4.3e-05, 0.00025, 0.0083], "nearest_phase_of_each_pair_of_neighbouring_layers": ["polar upwards", "polar upwards", "polar upwards", "polar upwards", "polar upwards", "polar upwards", "polar upwards, but distorted"], "cations'_mean_Bader_charge_e": [2.61, 2.67, 2.67, 2.67, 2.67, 2.67, 2.67, 2.6]}, "r²SCAN+rVV10_interfaces": {"bottom": {"outermost_cations_to_the_electrode's_first_plane_A": 3.18, "that_plane's_buckling_A": 0.3, "outermost_non-metals'_heights_beyond_those_cations_A": {"O": [1.23, 1.23]}, "contacts_from_the_film_to_the_electrode": [{"pair": "O–Sr", "per_nm2": 15.1, "shortest_and_mean_A": [2.46, 2.5]}, {"pair": "Zr–Sr", "per_nm2": 15.1, "shortest_and_mean_A": [3.7, 3.97]}, {"pair": "Hf–Sr", "per_nm2": 15.1, "shortest_and_mean_A": [3.72, 3.99]}], "Bader_charge_of_the_electrode's_nearer_half_e_per_nm2": 2.49, "outermost_non-metals'_mean_Bader_charges_e": {"O": -1.33}, "search": "Of 192 structures relaxed on PET-MAD, no other was distinct and low enough to try in DFT."}, "top": {"outermost_cations_to_the_electrode's_first_plane_A": 2.31, "that_plane's_buckling_A": 0.59, "outermost_non-metals'_heights_beyond_those_cations_A": {"O": [0.24, 0.25]}, "contacts_from_the_film_to_the_electrode": [{"pair": "Hf–O", "per_nm2": 3.8, "shortest_and_mean_A": [2.04, 2.04]}, {"pair": "Zr–O", "per_nm2": 3.8, "shortest_and_mean_A": [2.06, 2.06]}, {"pair": "O–Sr", "per_nm2": 7.6, "shortest_and_mean_A": [2.46, 2.46]}, {"pair": "Zr–Sr", "per_nm2": 15.1, "shortest_and_mean_A": [3.55, 3.65]}, {"pair": "Hf–Sr", "per_nm2": 15.1, "shortest_and_mean_A": [3.55, 3.67]}], "Bader_charge_of_the_electrode's_nearer_half_e_per_nm2": -1.42, "outermost_non-metals'_mean_Bader_charges_e": {"O": -1.34}, "search": "Of 192 structures relaxed on PET-MAD, no other was distinct and low enough to try in DFT."}}, "r²SCAN+rVV10_structure": {"formula": "O52Zr8Hf8Sr8V6", "cell_A": [[0.002, 5.035, 0.0], [-5.245, 0.0, 0.0], [-2.451, 0.005, 35.174]], "atoms_x_y_z_A": "O -0.18 5.00 -7.28; O -2.81 2.56 -7.28; Sr -2.83 0.00 -7.22; Sr -0.21 2.52 -7.21; O -1.67 1.06 -5.34; O -4.29 1.47 -5.32; O -3.90 3.98 -5.15; V -0.17 0.04 -5.13; V -2.79 2.48 -5.13; O -1.28 3.58 -5.13; O -0.18 0.20 -3.33; O -2.79 2.33 -3.33; Sr -0.11 2.66 -3.04; Sr -2.74 4.90 -3.03; O -4.08 3.89 -1.23; O -1.44 3.68 -1.23; Zr -2.77 2.76 -0.01; Hf -0.15 4.78 0.01; O -1.94 0.90 0.47; O -4.58 1.59 0.52; O -3.89 3.98 1.30; O -1.25 3.57 1.30; Hf -5.07 2.58 2.50; Zr -2.45 4.98 2.51; O -3.29 1.66 3.12; O -0.66 0.87 3.15; O -4.01 3.98 3.77; O -1.36 3.56 3.77; Hf -0.16 4.92 5.04; Zr -2.78 2.61 5.05; O -1.94 0.85 5.65; O -4.57 1.63 5.67; O -3.87 3.98 6.29; O -1.23 3.56 6.29; Hf -5.07 2.61 7.56; Zr -2.44 4.95 7.57; O -3.29 1.66 8.17; O -0.66 0.88 8.20; O -1.36 3.56 8.81; O -4.01 3.99 8.82; Hf -0.17 4.93 10.08; Zr -2.79 2.60 10.09; O -1.97 0.83 10.67; O -4.59 1.65 10.69; O -3.89 3.99 11.34; O -1.24 3.55 11.34; Hf -5.06 2.60 12.58; Zr -2.44 4.96 12.60; O -3.23 1.72 13.10; O -0.61 0.81 13.13; O -3.98 4.01 13.88; O -1.33 3.53 13.88; Hf -0.20 4.92 15.08; Zr -2.82 2.62 15.09; O -2.06 0.76 15.42; O -4.68 1.72 15.45; O -3.99 4.04 16.44; O -1.34 3.51 16.45; Hf -5.10 2.45 17.42; Zr -2.49 0.07 17.44; O -3.12 1.96 17.67; O -0.51 0.58 17.68; O -0.05 2.69 19.43; O -2.68 4.91 19.48; Sr -2.66 2.49 20.03; Sr -0.04 0.05 20.03; O -3.98 1.26 21.81; O -1.36 1.28 21.84; O -1.33 3.80 21.87; O -3.96 3.77 21.90; V -2.66 0.00 22.01; V -0.04 2.54 22.02; O -2.65 0.03 23.89; O -0.03 2.51 23.89; Sr -2.66 2.53 23.95; Sr -0.04 0.01 23.95; O -4.12 3.96 25.89; O -1.50 3.62 25.89; O -3.79 1.44 25.92; O -1.17 1.10 25.92; V -2.65 0.01 25.96; V -0.02 2.53 25.97"}}, "notes_on_the_results": {"doubts": ["In this stack, spin moves r²SCAN+rVV10's barriers by up to 0.295 eV (6.4% of its gap), and the voltage across the film from 0.732 to 0.761 V (by 4%)."]}, "run_times": ["r²SCAN+rVV10 relaxation of the film's bulk crystal in VASP (12 atoms): 974 s on 32 vCPUs (AMD EPYC).", "r²SCAN+rVV10, PBEsol, LDA, RPBE, TASK band edges of the film's bulk crystal in VASP (12 atoms): 110 s on 32 vCPUs (AMD EPYC).", "HSE06 band edges of the film's bulk crystal in VASP (12 atoms): 2,856 s on 32 vCPUs (AMD EPYC).", "r²SCAN+rVV10 Berry phases and PBEsol optical permittivity of the film's bulk crystal in VASP (12 atoms): 1,084 s on 32 vCPUs (AMD EPYC).", "r²SCAN+rVV10 relaxation of an electrode's bulk crystal in VASP (5 atoms): 609 s on 16 vCPUs (AMD EPYC).", "search for an interface's structure with the learned potential PET-MAD, 2 runs (58 atoms): 428 to 542 s each on 32 vCPUs (AMD EPYC).", "first relaxation of a capacitor with the learned potential PET-MAD (82 atoms): 23 s on 8 vCPUs (AMD EPYC).", "r²SCAN+rVV10 relaxation of a capacitor in VASP, with steps from PET-MAD (82 atoms): 2,518 s on 32 vCPUs (AMD EPYC).", "r²SCAN+rVV10 single point of a capacitor in VASP, with Bader charges by critic2 (82 atoms): 618 s on 32 vCPUs (AMD EPYC).", "PBEsol, LDA, RPBE single points of a capacitor in VASP (82 atoms): 862 s on 32 vCPUs (AMD EPYC).", "PBEsol single point of a capacitor in VASP (82 atoms): 933 s on 32 vCPUs (AMD EPYC).", "r²SCAN+rVV10 single point of a capacitor with spin in VASP (82 atoms): 1,166 s on 32 vCPUs (AMD EPYC).", "single points of a capacitor in VASP, with no result: 599 s on 32 vCPUs (AMD EPYC).", "r²SCAN+rVV10 band edges and Berry phase of a crystal that repeats the film's middle in VASP (12 atoms): 84 s on 32 vCPUs (AMD EPYC)."]}